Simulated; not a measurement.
{"material": "amorphous Zr₇₂Mo₂₈", "family": "amorphous metals", "design": {"base": "Zr", "second": "Mo", "second_percent": 28, "third": null, "third_percent": 0, "fourth": null, "fourth_percent": 0}, "nominal_atomic_percent": {"Mo": 28.0, "Zr": 72.0}, "method": "One cell of this glass, which learned potentials quenched from the melt and DFT then relaxed. One cell's values scatter about the glass's. So fast a quench leaves more disorder than a real glass has, and the composition may really crystallise or unmix. VASP then calculated the cells in r²SCAN at one k-point, without spin. A cell counts as relaxed if no force is over 0.15 eV/Å. For the moduli, our DFT code relaxed the atoms of this cell further, to a tolerance of 0.01 eV/Å, in r²SCAN at one k-point, at VASP's volume and with spin treated as in VASP. Atoms moved by up to 0.24 Å, so the moduli are of a slightly different structure from the other values'. Our DFT code then relaxed the atoms again under each of six strains, at ±1%. A cell gives no moduli if an atom then moves by over 0.15 Å. One k-point is coarse for a metal, so a finer mesh could move the moduli either way. The moduli are Voigt's averages, an upper bound. Neighbours are counted within the mean of their solid-angle shells, and their means are over the atoms. The mean bond length averages each kind of bond's median. The formation energy is from the elements' crystals and molecules, whose runs had their own cutoff and k-meshes, with no correction.", "check_against_measurements": {"summary": "Against measurements on amorphous metals, this method's mean error, and its root-mean-square error in a change, were: density 3% high and 9% (31 cases); Young's modulus 9% low and 17% (58 cases, and 2 with no value). Over amorphous materials of all sorts, they were 1% high and 2% for 50 bond lengths, and 1% high and 13% for 53 coordination numbers. No formation energy or thermal conductivity was compared. Magnetisations were compared almost only for alloys rich in Fe, Co and Ni. The spins start parallel, so a dilute alloy can keep a moment here and really be no ferromagnet, as Co₄₅Y₅₅ did, with 0.12 T. Moduli for which DFT relaxed the atoms under strain, as here, weren't compared with measurements. In those that were, a learned potential proposed how the atoms shift, which relaxes them less fully, and so gives stiffer values. So this record's method is probably further below measured moduli, on average, than that comparison shows.", "properties": {"density": {"bar": "missed, with an error in a change of 9%, against a bar of 5.5% and 80% for predicting no change", "least_change_taken_as_resolved": "10%"}, "Young's modulus": {"bar": "unchecked", "least_change_taken_as_resolved": "22%"}}}, "atoms_in_the_cell": {"Mo": 28, "Zr": 72}, "density_g_per_cm3": 7.292, "youngs_modulus_gpa": 64.222, "mean_coordination": 12.56, "mean_bond_length_angstrom": 3.112, "formation_energy_ev_per_atom": 0.129, "bulk_modulus_gpa": 109.152, "shear_modulus_gpa": 22.905, "failures": [], "structure_from_the_learned_potential": {"cubic_cell_side_angstrom": 12.838, "positions_angstrom": {"Mo": [[9.274, 12.069, 9.003], [12.415, 6.206, 2.198], [6.326, 4.243, 12.191], [6.433, 5.949, 4.646], [7.628, 1.707, 5.983], [1.384, 11.015, 4.172], [10.418, 10.621, 1.759], [1.036, 2.336, 10.881], [11.499, 0.83, 9.926], [9.974, 0.494, 3.995], [11.095, 7.321, 6.481], [5.335, 10.034, 0.082], [9.055, 12.54, 6.291], [0.945, 1.76, 1.185], [10.268, 5.825, 1.359], [12.416, 9.955, 11.917], [11.397, 1.667, 12.459], [7.906, 6.097, 12.328], [5.184, 7.258, 2.957], [4.824, 5.371, 6.626], [9.628, 9.81, 10.109], [1.125, 12.482, 9.056], [11.07, 3.256, 10.389], [6.552, 6.842, 7.642], [2.626, 9.308, 5.926], [2.791, 6.928, 10.669], [1.659, 3.707, 2.622], [11.898, 10.991, 9.518]], "Zr": [[3.143, 4.696, 11.911], [1.801, 0.022, 6.516], [11.09, 4.964, 7.841], [11.923, 8.093, 9.26], [0.574, 5.112, 10.012], [12.12, 12.608, 1.759], [10.347, 11.836, 11.917], [4.392, 4.568, 2.147], [11.425, 3.012, 2.447], [10.113, 5.623, 4.273], [3.043, 4.448, 8.601], [4.741, 9.07, 10.447], [10.531, 8.295, 3.235], [11.666, 10.995, 4.468], [9.314, 3.601, 0.093], [5.778, 10.284, 2.788], [0.192, 4.756, 4.729], [8.27, 4.409, 9.873], [10.265, 8.411, 12.739], [7.536, 8.325, 11.118], [1.777, 9.522, 9.786], [5.52, 12.624, 0.659], [5.206, 8.663, 5.475], [2.162, 6.461, 1.661], [3.846, 11.674, 4.54], [0.575, 1.211, 4.116], [3.094, 6.299, 4.74], [5.142, 7.129, 0.19], [2.654, 3.289, 5.598], [5.487, 5.908, 10.102], [0.359, 7.337, 12.194], [5.99, 3.355, 8.051], [7.407, 5.255, 2.071], [3.103, 1.421, 9.073], [7.088, 9.648, 8.232], [9.069, 0.625, 1.391], [5.736, 3.358, 4.645], [3.071, 9.046, 2.977], [3.264, 1.854, 0.023], [10.827, 2.587, 5.561], [12.802, 4.244, 0.032], [8.623, 10.774, 3.855], [6.536, 11.447, 5.959], [0.199, 9.477, 1.835], [8.567, 2.95, 3.547], [3.753, 11.974, 11.048], [3.95, 11.105, 7.93], [2.637, 9.371, 12.675], [7.988, 10.606, 0.635], [9.087, 7.269, 8.534], [0.266, 2.542, 8.004], [6.61, 0.336, 8.522], [0.461, 9.968, 7.098], [7.794, 8.055, 2.071], [8.183, 7.962, 5.498], [4.713, 1.138, 6.345], [8.231, 4.718, 6.478], [0.367, 7.94, 4.547], [1.047, 6.574, 7.214], [10.585, 5.862, 11.103], [2.514, 11.925, 1.604], [3.607, 1.564, 3.09], [0.767, 12.456, 11.771], [6.755, 0.437, 3.652], [8.473, 1.388, 11.086], [11.628, 12.735, 7.113], [6.373, 2.398, 1.194], [10.154, 9.885, 7.043], [5.384, 2.123, 10.857], [6.966, 11.406, 10.822], [9.432, 2.072, 8.165], [3.753, 7.698, 7.958]]}}, "structure_relaxed_by_dft": {"cubic_cell_side_angstrom": 12.821, "positions_angstrom": {"Mo": [[9.278, 12.05, 9.035], [12.645, 5.882, 2.353], [6.397, 4.353, 12.129], [6.507, 5.889, 4.64], [7.598, 1.683, 6.073], [1.238, 11.103, 4.05], [10.373, 10.663, 1.697], [1.066, 2.301, 10.912], [11.481, 0.83, 9.918], [9.851, 0.399, 4.041], [11.299, 7.414, 6.43], [5.248, 10.158, 0.046], [9.01, 12.416, 6.319], [0.85, 1.728, 1.399], [10.475, 5.953, 1.237], [12.392, 9.91, 11.848], [11.357, 1.674, 12.528], [8.062, 6.145, 12.377], [5.15, 7.222, 2.985], [4.807, 5.355, 6.582], [9.613, 9.818, 10.137], [1.086, 12.509, 9.044], [11.09, 3.22, 10.348], [6.61, 6.79, 7.571], [2.742, 9.304, 5.884], [2.749, 6.958, 10.576], [1.646, 3.757, 2.631], [11.899, 10.96, 9.514]], "Zr": [[3.252, 4.685, 11.867], [1.817, 12.709, 6.534], [11.065, 4.956, 7.831], [12.005, 8.041, 9.307], [0.63, 5.05, 9.999], [12.083, 12.593, 1.911], [10.33, 11.872, 11.927], [4.447, 4.642, 2.068], [11.324, 3.008, 2.498], [10.179, 5.623, 4.198], [3.034, 4.496, 8.598], [4.727, 9.14, 10.403], [10.492, 8.251, 2.957], [11.51, 10.754, 4.506], [9.341, 3.616, 0.059], [5.647, 10.34, 2.7], [0.15, 4.644, 5.038], [8.263, 4.375, 9.842], [10.163, 8.415, 12.532], [7.392, 8.302, 11.005], [1.824, 9.55, 9.707], [5.61, 12.79, 0.526], [5.334, 8.661, 5.427], [2.303, 6.522, 1.548], [3.74, 11.657, 4.518], [0.508, 1.276, 4.308], [3.076, 6.262, 4.654], [5.228, 7.186, 0.198], [2.68, 3.341, 5.687], [5.521, 5.923, 10.058], [0.276, 7.276, 12.257], [5.95, 3.386, 8.007], [7.535, 5.199, 2.129], [3.07, 1.487, 9.084], [7.065, 9.607, 8.145], [8.933, 0.639, 1.365], [5.683, 3.319, 4.567], [2.987, 9.041, 2.998], [3.148, 1.84, 0.03], [10.761, 2.536, 5.561], [0.027, 4.164, 0.025], [8.466, 10.727, 3.876], [6.379, 11.531, 5.976], [0.203, 9.516, 1.793], [8.486, 2.825, 3.606], [3.681, 12.032, 11.092], [4.016, 11.084, 7.974], [2.592, 9.285, 12.657], [7.954, 10.517, 0.64], [9.141, 7.21, 8.651], [0.244, 2.501, 7.889], [6.586, 0.404, 8.558], [0.432, 9.886, 7.021], [7.695, 8.03, 2.184], [8.321, 7.85, 5.493], [4.603, 1.192, 6.407], [8.283, 4.595, 6.393], [0.379, 7.858, 4.429], [1.102, 6.631, 7.214], [10.683, 5.807, 11.054], [2.636, 11.908, 1.507], [3.477, 1.609, 3.128], [0.692, 12.409, 11.841], [6.604, 0.436, 3.631], [8.415, 1.417, 11.059], [11.623, 12.638, 7.044], [6.262, 2.502, 1.218], [10.15, 9.828, 7.178], [5.349, 2.284, 10.812], [6.92, 11.394, 10.754], [9.487, 2.061, 8.146], [3.833, 7.744, 7.936]]}}, "run_times": ["tight r²SCAN relaxation in our DFT code, 6 runs (100 atoms): 70 to 127 s each on 16 vCPUs (AMD EPYC, Intel Xeon).", "r²SCAN relaxations in our DFT code at a strain of each sign, 26 runs (100 atoms): 79 to 268 s each on 16 vCPUs (AMD EPYC, Intel Xeon)."]}